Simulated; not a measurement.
{"formula": "CdZn3Te4", "space_group": "P-43m", "property": "surface energy and band edges", "of": {"face": "(1 0 0)", "termination": "half a plane of Zn, with 2 Te at 1.49 Å beneath it as cut"}, "method": {"name": "r²SCAN+rVV10 on a slab, with HSE06 for the band edges that are marked so", "program": "dft", "known_error": "In our tests on ten faces, ionisation energies were on average 0.4 eV off in HSE06 and 0.8 in r²SCAN, and up to 1.1 and 1.7 too low (MgO), and seven faces' affinities 0.3 and 0.4 eV off on average, and up to 0.9 and 1.2; the surface energy is untested."}, "notes": ["The cut leaves half of one plane on each side, and a face that ends in a whole plane can have very different values.", "The cut breaks 10.4 Zn–Te (2.65 Å) bonds per nm², for the two new faces together.", "The slab is bare and stoichiometric. A learned potential (PET-OMat) chose its cut and starting positions, from which r²SCAN+rVV10 relaxed it, with its middle held. A reconstruction may have been missed.", "The remaining notes are on the crystal's structure and ground state.", "The gap in r²SCAN+rVV10 is typically 20 to 30% too narrow, by our tests.", "With spin–orbit coupling a gap in r²SCAN+rVV10 is usually too narrow, so it needn't be nearer the real one than the gap without."], "caution": "Some of these results are doubtful; see the notes after them.", "values": {"surface_energy_J_per_m2": 0.5, "ionisation_energy_eV": 5.24, "electron_affinity_eV": 3.67, "ionisation_energy_hse06_eV": 5.47, "electron_affinity_hse06_eV": 3.43, "gap_at_face_eV": 1.57, "tensile_surface_stress_averaged_over_directions_N_per_m": -0.1, "outer_atoms_move_out_from_slab_middle_A": {"Zn": -1.39}}, "structure": {"cell": {"a": 6.192}, "sites": [["Cd", "1a", 0, 0, 0], ["Zn", "3c", 0, 0.5, 0.5], ["Te", "4e", 0.2598, 0.2598, 0.2598]], "relaxed_in": "r²SCAN+rVV10", "starting_structure": "an ordered model of a disordered alloy, made by putting other elements into a structure from the Materials Project or the Crystallography Open Database and relaxing it with the learned potential PET-OMat", "slab": {"atoms": 32, "thickness_A": 24.8, "surface_cell": {"a": 6.19, "b": 6.19, "gamma": 90.0}}}, "ground_state": {"method": "r²SCAN+rVV10", "program": "dft", "energy_above_hull_meV_per_atom": 11, "magnetic_order": "none"}, "notes_on_the_results": {"notes": ["Relaxing moves Zn atoms by up to 1.4 Å, so the values are of a face that has rearranged, and may no longer end as it was cut.", "The values leave out spin–orbit coupling, which takes the crystal's gap from 1.57 to 1.30 eV, and can move both band edges."]}, "run_times": {"this_property": ["The learned potential PET-OMat, first guess at the structure, which DFT may not use (8 atoms): 14 s on 4 vCPUs (Intel Xeon).", "The learned potential PET-OMat, screening and relaxations of candidate slabs, 3 runs (at most 128 atoms): from 34 s (1 face) to 3.0 min (9 faces) on 16 vCPUs, summing to 4.5 min.", "r²SCAN+rVV10 single point, 13 runs: from 15 s (24 atoms, 16 k-points, cell with vacuum) to 7.6 min (48 atoms, 36 k-points, cell with vacuum) on 16 vCPUs, summing to 17 min.", "r²SCAN+rVV10 single point, 7 runs: from 6 s (8 atoms, 4×4×4 k-mesh) to 90 s (8 atoms, 864 k-points) on 4 vCPUs, summing to 4.2 min.", "r²SCAN+rVV10 relaxation in a fixed cell (24 atoms, 6 k-points, cell with vacuum, 4 steps): 2.5 min on 4 vCPUs (Intel Xeon Platinum 8259CL).", "r²SCAN+rVV10 relaxation in a fixed cell, 7 runs (cell with vacuum): from 14 s (24 atoms, 9 k-points, 5 steps) to 3.7 min (96 atoms, 4 k-points, 6 steps) on 16 vCPUs (AMD EPYC), summing to 12 min.", "r²SCAN+rVV10 single point with band energies, 4 runs (cell with vacuum): from 27 s (32 atoms, 16 k-points, bands at 11 k-points) to 12 min (96 atoms, 4 k-points, bands at 12 k-points) on 16 vCPUs, summing to 18 min.", "r²SCAN+rVV10 single point with band energies, 2 runs (8 atoms, bands at 1 k-point): 7 s (32 k-points) and 8 s (54 k-points) on 4 vCPUs (AMD EPYC).", "HSE06 single point with band energies (8 atoms, 54 k-points, bands at 1 k-point): 24 s on 16 vCPUs (AMD EPYC).", "HSE06 single point, 3 runs (cell with vacuum): from 4.9 min (24 atoms, 4 k-points) to 5.5 min (64 atoms, 1 k-point) on 16 vCPUs (AMD EPYC), summing to 15 min.", "HSE06 single point (64 atoms, 1 k-point, cell with vacuum): 10 min on 32 vCPUs (AMD EPYC).", "Together these used 24 vCPU-hours.", "These runs were for 5 cuts of its faces together."]}}